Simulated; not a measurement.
{"formula": "FeAl3Si2", "space_group": "Pbcn", "property": "dilute substitutional solute", "of": {"solute": "Ga"}, "method": {"name": "r²SCAN supercell, relaxed in a fixed cell and corrected for its strain", "program": "dft", "known_error": "In pure non-magnetic metals, plain r²SCAN missed 22 measured heats of solution by 0.13 eV on average and up to 0.5, 32 changes of volume by 0.6 Å³ and up to 3.8, with transition metals' the worst, and 18 bindings with a vacancy by 0.07 eV and up to 0.2, and all three heats at saturation were 0.3 to 0.7 eV too high; no compound was checked."}, "notes": ["One atom of Ga took the place of one of Si or Al or Fe in a supercell of 96 atoms that repeats every 12.0 Å, and the atoms were relaxed in the fixed cell. Each of four unlike sites was calculated.", "An element's sites are numbered in the order in which the structure lists them.", "The remaining notes are on the crystal's structure and ground state.", "r²SCAN puts the magnetic metals Cr, Fe and Co too low in energy beside many of their compounds, so one that has been made can seem unstable, most of all where that element is among its competing phases."], "structure": {"cell": {"a": 6.022, "b": 6.025, "c": 9.408}, "sites": [["Fe", "4c", 0, 0.0118, 0.25], ["Al", "4a", 0, 0, 0], ["Al", "8d", 0.1397, 0.3675, 0.1366], ["Si", "8d", 0.1636, 0.3275, 0.8451]], "relaxed_in": "r²SCAN", "starting_structure": "a calculated one from the Materials Project"}, "values": {"replaces": "Si", "heat_of_solution_from_its_element_eV": 0.16, "chemical_potential_of_the_replaced_atom_for_that_heat_from_its_element_eV": 0.0, "heat_of_solution_at_saturation_eV": 0.16, "change_of_volume_Å3_per_solute_atom": 2.9}, "ground_state": {"method": "r²SCAN", "program": "dft", "energy_above_hull_meV_per_atom": 16, "magnetic_order": "none"}, "notes_on_the_results": {"notes": ["Its heat of solution on Si is 0.16 eV, counted from α-Ga (space group Cmce). That is for the growth of the host that favours the solute most, with a chemical potential, counted from the element at 0 K, of 0.00 eV for Si, in equilibrium with elemental Si. The heat would be 0.25 eV on Al1, 0.25 eV on Al2 and 2.21 eV on Fe, in the growth that favours each. So those differences needn't be site preferences. The Ga prefers the site of Si to that of Al1 by 0.13 eV where the host is grown poorest in Si or Fe, and the site of Si to that of Al1 by 0.09 eV where it is poorest in Al. None of the compounds of Ga that were calculated would form first in that growth, so the heat at saturation is the same. The higher the heat at saturation, the less dissolves.", "With the Ga on Si, relaxing moves the nearest atoms: 2 Fe by 0.07 Å outwards; 6 Al by 0.02 Å outwards on average; 1 Si by 0.04 Å inwards. The Ga ends 0.09 Å off the site, and as nearest neighbours has 2 Fe at 2.50 to 2.53 Å, 6 Al at 2.59 to 2.74 Å and 1 Si at 2.70 Å. By the cell's stress and the host's bulk modulus, each atom of Ga would swell the crystal by 2.9 Å³, or 20% of a mean atom's volume. This state has no moments, and no run started with one on the solute.", "On Al1 the Ga would change the volume by +0.3 Å³, and has 2 Fe at 2.35 Å, 4 Al at 2.64 to 2.69 Å and 4 Si at 2.67 to 2.74 Å. On Al2 it would change the volume by +0.2 Å³, and has 4 Si at 2.57 to 2.77 Å, 2 Fe at 2.58 to 2.60 Å and 3 Al at 2.60 to 2.73 Å. On Fe it would change the volume by +13.3 Å³, and has 6 Al at 2.45 to 2.76 Å and 4 Si at 2.60 to 2.66 Å.", "No site between the atoms was calculated. Each cell was relaxed again after the Ga had been pushed 0.3 Å off its place, so that no symmetry could hold it. That gained no more than 0.02 eV. A lower form may still have been missed. Zero-point motion and the entropy of vibrations are left out."]}, "run_times": {"this_property": ["Choice of a supercell: 2 s on 16 vCPUs (AMD EPYC).", "r²SCAN single point (24 atoms, 500 k-points): 16 s on 16 vCPUs (AMD EPYC).", "r²SCAN single point, 10 runs: from 13 s (24 atoms, 500 k-points) to 4.7 min (96 atoms, 5×5×5 k-mesh) on 16 vCPUs, summing to 22 min.", "r²SCAN relaxation in a fixed cell, 12 runs (96 atoms, 16 k-points): from 45 s (5 steps) to 88 s (6 steps) on 16 vCPUs (AMD EPYC), summing to 12 min.", "Together these used 9.2 vCPU-hours.", "Its runs, timed or not, include those on the perfect crystal, but not any shared ones behind its elements' energies and its competing phases."]}}